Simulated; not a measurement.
{"formula": "Y2SiB3", "space_group": "Fmmm", "property": "plasma frequency and Fermi velocity", "method": {"name": "r²SCAN", "program": "The DFT code and BoltzTraP2 26.3.1", "known_error": "In our tests on 28 metals, its plasma frequencies missed the measured ones by 13% in the median and were mostly too high, most of all in the magnets Fe and FeSn, at 1.7 and 2.6 times the measured."}, "notes": ["BoltzTraP2 interpolated the bands from 1544 irreducible k-points. The sums over the Fermi surface are at 300 K, without spin–orbit coupling. The plasma frequency is Drude's, unscreened. All electrons are taken to have one mean free path λ, which isn't calculated. Correlations that make electrons heavier are left out."], "structure": {"cell": {"a": 6.838, "b": 8.114, "c": 11.832}, "sites": [["Y", "8f", 0.25, 0.25, 0.25], ["Y", "8h", 0, 0.2449, 0], ["Si", "8i", 0, 0, 0.3341], ["B", "8i", 0, 0, 0.1546], ["B", "16n", 0.2315, 0, 0.0771]], "relaxed_in": "r²SCAN", "starting_structure": "a calculated one from the Alexandria database"}, "values": {"plasma_frequency_eV": 4.55, "rms_fermi_velocity_1e5_m_per_s": 6.71, "resistivity_times_mean_free_path_1e-16_ohm_m2": 16.4, "lowest_plasma_frequency_eV": 4.11, "highest_plasma_frequency_eV": 4.81, "resistivity_times_mean_free_path_along_best_axis_1e-16_ohm_m2": 14.7, "resistivity_times_mean_free_path_along_worst_axis_1e-16_ohm_m2": 20.1}, "ground_state": {"method": "r²SCAN", "program": "dft", "energy_above_hull_meV_per_atom": 62, "magnetic_order": "none"}, "notes_on_the_results": {"notes": ["The plasma frequency is 4.81 eV along a, 4.71 along c and 4.11 along b, with a root mean square of 4.55. On their own k-mesh, these sums have 0.24 states per eV and atom at the Fermi level.", "The resistivity times λ is 14.7 × 10⁻¹⁶ Ω m² along a, 15.3 along c and 20.1 along b, with a harmonic mean of 16.4."]}, "run_times": {"this_property": ["r²SCAN single point with band energies, 7 runs (12 atoms, 288 k-points): from 6 s (bands at 320 k-points) to 29 s (bands at 1,544 k-points) on 16 vCPUs, summing to 90 s.", "BoltzTraP2, band interpolation and Boltzmann transport, 4 runs (12 atoms, 4 bands): from 4 s (251 irreducible k-points) to 16 s (1,544 irreducible k-points) on 4 vCPUs (AMD EPYC), summing to 33 s.", "Together these used 26 vCPU-minutes."]}}